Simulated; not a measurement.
{"formula": "K4Ag3Br10", "space_group": "I4/mmm", "property": "optical response and colour of a metal", "method": {"name": "r²SCAN+rVV10", "program": "dft", "known_error": "In our tests on 21 metals, its reflectance near 633 nm missed the measured one by 4 percentage points in the median, but by 19 to 28 in copper, TiN and AuAl₂, and in an earlier test by 38 in VN."}, "notes": ["The spectrum is that of independent particles, without local fields or spin–orbit coupling. The free electrons' damping isn't calculated, but taken as 0.1 eV. The transitions between bands are smeared by 0.1 eV, and their lifetimes, which would smooth peaks and dips, are left out.", "A reflectance is a flat surface's at normal incidence, and the colour is that of its mirror reflection in daylight. They and ε are means over polarisations. The film is free-standing and has that mean ε, and the sunlight is AM1.5G. The sphere is far smaller than the wavelength, and a value for a range is a mean over photon energy. The dip is the lowest clear local minimum from 390 to 750 nm, and its place is only rough.", "The lowest plasmon is taken as the first energy at which ε₁ rises through zero with an ε₂ under 2, or under 5 if that zero is sharp. The strongest peak of energy loss can lie far higher."], "caution": "The crystal's structure or ground state is in some doubt; see the notes after the results.", "values": {"unscreened_plasma_energy_of_free_electrons_eV": 2.38, "least_unscreened_plasma_energy_over_polarisations_eV": 0.37, "polarisation_of_plasmon_and_onset": "across c", "lowest_plasmon_eV": 1.97, "interband_onset_eV": null, "width_of_clear_window_above_plasmon_eV": 0.0, "reflectance_percent": {"450 nm": 2, "550 nm": 9, "633 nm": 15, "650 nm": 17}, "permittivity_at_633_nm": {"ε1": 0.18, "ε2": 1.3}, "dip_in_reflectance": {"wavelength_nm": 430, "reflectance_percent": 1}, "interband_ε2": {"0.5 eV": 23, "0.75 eV": 14, "1 eV": 4.7, "1.25 eV": 2.4, "1.5 eV": 2.1, "2 eV": 1.2, "3 eV": 0.12, "5 eV": 1.2}, "colour_CIELAB": {"L*": 37, "a*": 7, "b*": 35, "C*": 36}, "sunlight_absorbed_by_an_opaque_piece_percent": 64, "daylight_through_a_10_nm_film_percent": 88, "width_of_hyperbolic_range_eV": 0.03, "absorption_of_a_small_sphere_in_water_um2_per_um3": {"400 to 700 nm": 11, "700 to 1350 nm": 36}, "mean_interband_ε2_from_800_to_2500_nm": 7.9}, "structure": {"cell": {"a": 5.301, "c": 37.208}, "sites": [["K", "4e", 0, 0, 0.3013], ["K", "4e", 0, 0, 0.4314], ["Ag", "2a", 0, 0, 0], ["Ag", "4e", 0, 0, 0.1431], ["Br", "4c", 0, 0.5, 0], ["Br", "4e", 0, 0, 0.071], ["Br", "4e", 0, 0, 0.2148], ["Br", "8g", 0, 0.5, 0.1391]], "relaxed_in": "r²SCAN+rVV10", "starting_structure": "a calculated one from the Alexandria database"}, "ground_state": {"method": "r²SCAN+rVV10", "program": "dft", "energy_above_hull_meV_per_atom": 22, "magnetic_order": "none"}, "notes_on_the_results": {"notes": ["The free electrons' plasma energy is 2.38 eV (2.9 across c and 0.4 along c). The plasmon is given for light polarised across c, where the crystal conducts best. With the transitions between bands, the lowest plasmon lies at 1.97 eV, where that polarisation's ε₁ rises through zero and ε₂, with the free electrons' part, is 1.4. By axis, the lowest plasmons are: 1.97 eV across c and 1.87 eV along c.", "Up to 8 eV, the mean ε₂ of the transitions between bands has a local peak of 24 at 0.5 eV. For light polarised across c, the ε₂ of the transitions between bands is already over 1 at 0.3 eV, the lowest energy that is looked at, so no onset is given. But it falls under 1 higher up. Counting only energies below 5 eV, it stays there longest from 2.25 eV, and that stretch ends at 4.81 eV. It is over 1 at the plasmon, so no clear window, in which it would stay under 1, opens there.", "At 633 nm, by axis, ε is −0.03 + 1.4i across c and 0.59 + 0.94i along c. Depending on the polarisation, it reflects 18% across c and 7% along c, a contrast of 12 points by the unrounded values.", "Between 0.5 and 5 eV, a small sphere of it in water absorbs with its most prominent peak at 1.22 eV, where its cross-section for each volume is 54 μm² per μm³ and ε is −3.4 + 1.9i for the polarisation that absorbs most. The sphere's plasmon needs ε₁ near −3.5 and a small ε₂.", "From 0.3 eV, the lowest energy that is looked at, to 0.73 eV, ε₁ is negative for one polarisation and positive for another, and that is the widest of several such stretches. But to count as hyperbolic it has to be larger in size than ε₂ in both, and no such range is 0.05 eV wide. Within that stretch it comes nearest at 0.30 eV, where ε is −66 + 36i across c and 39 + 29i along c.", "The remaining notes are on the crystal's structure and ground state.", "By the formula's charges, there are holes on its Ag or its anions, which r²SCAN+rVV10 may spread too far. So the real crystal may have moments or a gap, as most other salts with such holes do in our calculations."]}, "run_times": {"this_property": ["r²SCAN+rVV10 single point with independent-particle optics (17 atoms, 128 k-points, 64-point k-mesh for the optics, 223 bands, k·p interpolation between the k-points): 23 s on 16 vCPUs (AMD EPYC)."]}}